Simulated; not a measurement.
{"title": "A matched pair for the selective deposition of Mo: Mo(CO)₆, with IMe as the inhibitor, on Mo(110) and on Si₃N₄", "precursor": "Mo(CO)₆ [hexacarbonylmolybdenum]", "inhibitor": "IMe [1,3-dimethylimidazol-2-ylidene]", "co-reactant": "H₂ [hydrogen]", "series": ["Selective deposition: Mo(CO)₆ [hexacarbonylmolybdenum], after each inhibitor, on two surfaces. The first is bare Mo(110), and the second is amorphous Si₃N₄ with 4.3 NH₂ and 4.3 NH per nm²"], "method": "Plane-wave PAW DFT, on periodic slabs. Learned potentials quenched any glass and proposed the poses and paths, and r²SCAN+rVV10 refined the lowest, so it gives the structures, bond lengths and charges. The other functionals' energies are single points on those structures, with hybrids only where the slab has a gap. A lower pose or path may exist, and only a few sorts of first reaction were searched. On a layer those were up to three sorts at what is left of the surface, and one attack on the inhibitor.", "known_errors": "Such calculations failed our test of whether they predict a measured selectivity. A kinetic rule, which we fixed beforehand, turned their energies into a call of growth on one surface, on the other, or with no selectivity. It was right for 22 of 50 published cases (44%), where always saying “no selectivity” is right for 25. Of the 25 selective cases it got 6 and had 3 backwards, and it called 9 of the other 25 selective. Where all the functionals agreed it was right for 19 of 38. On 24 further cases it got 11, as does that same guess. This tests the slabs, the energies and that rule together, and says nothing of any one energy's accuracy. The simpler comparisons of rates that are given here weren't tested themselves, and neither they nor the methods' agreement should be read as a forecast of whether or where a film grows. Each surface is one small, ideal patch, which is taken to stay as it is. A rate is that of the most reactive site that was found, however scarce, so a face with few such sites can seem as reactive as one with many. Steps, grain boundaries, dirt, later reactions, the precursor's decomposition in the gas and the growth of nuclei are left out, so a ratio of first steps' rates isn't a film's selectivity. This method's transition states missed our check against measurements: r²SCAN+rVV10 put 18 of 19, mostly of small molecules on silicon and metals, lower against the gas than experiments do, and was off by 0.38 eV on average (76% of their mean size, or 3.7 decades in a rate at 250 °C), and rev-vdW-DF2 by 0.30 eV (59%). A second check judged r²SCAN+rVV10's mean errors by pass marks that we fixed beforehand. Its measurements are mostly of small molecules, and its desorptions mostly of weakly bound ones, near 200 K. The 55 free-energy barriers to desorption from metals were 22% off, mostly too high, which passes, but is no better than guessing one value for all (rev-vdW-DF2 was 30% off, mostly too low, and misses). Without Au and Ag r²SCAN+rVV10's error is 32%, which would miss. The 31 on bare oxides and graphite were 18% off, which passes (rev-vdW-DF2 was 29% off, and misses). The 20 prefactors of desorption were 1.5 decades off, mostly too high, which only just passes, but is no better than guessing one value for all. The 16 free-energy barriers to a first reaction on metals were 26% off, mostly too low, which misses (rev-vdW-DF2 was 26% off, mostly too low, and misses). The 14 free-energy barriers to a layer's decomposition on metals were 51% off, mostly too high, which misses, and is no better than guessing one value for all (rev-vdW-DF2 was 50% off, and misses). The worst was four times too high, in a perfect layer that left its fragments no free site, and 3 more layers gave no value. The 10 chances that a precursor reacts at a collision were 4.2 decades off, too high in 8, which misses, and is no better than guessing one value for all (rev-vdW-DF2 was 4.0 decades off, too high in 8, and misses). About half of those references are our estimates from the dose that saturates a face, whereas the calculation is for its best site. The 12 chances that H₂ or CH₄ reacts at a collision with a metal were 1.6 decades off, too high in 12, which passes (rev-vdW-DF2 was 1.0 decades off, too high in 10, and passes). The 43 full layers' densities were 27% off, which misses. On metals the outcome was right for 42 of 43 molecules that react on heating, and 18 of 27 that leave whole, which misses. Another 5 of its slowest cases hadn't ended. No rate was checked for a precursor of Mo, Ru or Hf, on a native oxide, or for any precursor on a layer. The Si₃N₄ slab isn't in its lowest form. The values here count from the slab as it was prepared, unless they say otherwise.", "definitions": "Energies are electronic ones, in eV, with no zero-point term. A binding energy, a top and a reaction energy count from the surface and the molecule apart, and are negative where they lie lower. A reaction's top is its highest saddle, or what stands in for one, and its products may lie higher still. Its barrier is that top above the whole molecule's bound state, as it's given. No barrier was searched between that state and the gas or a path's start, so the desorption barrier is taken as the binding's size. A reaction's values are those of the site where its path was followed, and its product may lie lower at another. A table of the fastest reaction's rates takes each method's own fastest at each temperature. But on a layer each reaction's way in from the gas was followed too, and gives the top where it's the harder step. A layer's loss counts from the intact layer, with any co-reactant apart. It's that of one of the better-held molecules, so a weaker one may go sooner, and the last ones later. A method that has no value for it is given r²SCAN+rVV10's in the fates. Those and the uptakes are a freshly dosed layer's, before any co-reactant. A star marks what is bound to the surface, and ·H a molecule or ligand that has taken up a hydrogen.", "rates": {"about": "Rates are by transition-state theory, from each named method's energies on r²SCAN+rVV10's structures, with a value for each temperature. The spread is the range of the methods' logarithms. rev-vdW-DF2 and optB88-vdW are close kin, so their agreement shows little. Gases are ideal, with their translation, rigid rotation, symmetry number and spin. Calculated vibrations are r²SCAN+rVV10's harmonic ones, of the whole molecule and of the surface's light atoms that it engages. A small imaginary one counts as real, and any under 50 cm⁻¹ is raised to that. Estimated vibrations come from a rule of ours, which turns a gas's rigid motions into soft vibrations and is fitted to calculated ones, so their prefactors are only typical ones. On 919 calculated states, most of them outside that fit, it misses the free energy's thermal part by 12% on average (about 13-fold in a rate at 280 °C), and by far more with bulky ligands, so it's shifted to match a like calculated state where there is one. For a bulky precursor that is bonded or reacting on an insulator's layer, that shift instead comes from fits of ours to how tightly its structure is held, made on about 4,000 calculated states. With each face left out in turn, they miss those states' thermal part by 5% on average (about threefold in a rate at 250 °C). They're less sure in the most crowded states, and at a top that is no saddle. On a conductor's layer the same fits are used, and are less sure, since they were made on insulators. They're corrected there by half of their mean miss on the clean face, for that precursor or else for others. Every site is taken to cover 0.2 nm², to match the calculated one, to ignore its neighbours and to trap each molecule that strikes it while it's empty. Desorption follows from that by detailed balance. “At once” marks a constant over kT/h, about 10¹³ s⁻¹, where this theory fails and no spread is given. A reaction's rate is how fast an unreacted site is converted for good, if that were its only reaction. A product can fall back until its by-product leaves, or until a further step uses it up, which is assumed to take a second. Only the time that a site spends unreacted is counted, so a rate can exceed that step's. A layer's group that leaves as a molecule counts as lost only once it's in the gas. An H atom that splits off an arriving molecule on a metal is assumed not to return. The rate includes the wait for a molecule, so it can't exceed the collisions, and methods that all reach that limit may still differ on the barrier. Tunnelling, other conformers and a weakly bound molecule's free gliding are left out, so the spread isn't the whole error. These are single steps on an ideal face, and not rates of growth.", "celsius": [150, 250, 350], "pressures_Pa": {"precursor": 10, "inhibitor": 100, "co-reactant": 100}}, "surfaces": {"Mo(110)": {"is": "bare Mo(110)", "work_function_eV": {"r²SCAN+rVV10": 4.74}}, "Si₃N₄": {"is": "amorphous Si₃N₄ with 4.3 NH₂ and 4.3 NH per nm²", "note": "This is one patch of 1.2 nm² of one glass, whose sites differ from each other and from other patches'. Its top has tetrahedra that share an edge, which may be unusually reactive.", "slab's_band_edges_from_the_vacuum_eV": {"r²SCAN+rVV10": {"highest_filled": -4.53, "lowest_empty": -0.76}, "HSE06-D3(BJ)": {"highest_filled": -5.15, "lowest_empty": -0.75}}}}, "precursor_on_the_clean_surfaces": {"Mo(110)": {"cell": "1.12 nm², 64 atoms before the gas, 3×3 k-points and 540 eV", "doubts": ["Some of these results are doubtful; see the notes after them."], "whole_molecule": {"held_by": "9 bonds between its C and the face's Mo, 4 bonds between its Mo and the face's Mo and 5 bonds between its O and the face's Mo", "shortest_distances_Å": {"its C to the face's Mo": 2.02, "its Mo to the face's Mo": 2.69, "its O to the face's Mo": 2.12}, "its_most_stretched_bond": "Mo–C, by 22%", "bader_charge_of_the_bound_molecule_e": -3.18, "binding_energy_eV": {"r²SCAN+rVV10": -5.35, "rev-vdW-DF2": -4.77, "optB88-vdW": -4.51, "spread": "0.84 eV (16%)"}, "vibrations": "calculated", "desorption": {"log10_prefactor_per_second_at_250_C": 20.0, "log10_rate_constant_per_second": {"r²SCAN+rVV10": [-44.3, -32.0, -23.7], "rev-vdW-DF2": [-37.4, -26.4, -19.0], "optB88-vdW": [-34.3, -23.9, -16.9], "spread": [10.0, 8.1, 6.8]}}}, "fastest_reaction_by_r²SCAN+rVV10_at_250_C": {"equation": "Mo(CO)₆ → Mo(CO)₅* + CO*", "doubts": ["Some of these results are doubtful; see the notes after them."], "sort": "scission of its Mo–CO bond", "lengths_at_its_top_Å": {"Mo–C, parting": 2.7}, "bader_charge_of_the_gas's_atoms_at_its_end_e": -3.06, "reaction_energy_eV": {"r²SCAN+rVV10": -5.92, "rev-vdW-DF2": -5.3, "optB88-vdW": -5.03, "spread": "0.89 eV (15%)"}, "vibrations": "calculated", "log10_prefactor_per_second_at_250_C": 12.5, "notes_on_the_results": {"doubts": ["One of its bonds parts where no saddle was located, so its saddle is that of another stage.", "Its reaction energy is that of a lower form of the product, to which no way was calculated."]}}, "notes_on_the_results": {"doubts": ["The bound molecule has a bond far longer than in the gas (Mo–C, by 22%), so it's only loosely called whole."]}}, "Si₃N₄": {"whole_molecule": {"held_by": "1 hydrogen bond between its O and the face's H", "shortest_distances_Å": {"its O to the face's H": 2.25}, "bader_charge_of_the_bound_molecule_e": -0.04, "binding_energy_eV": {"r²SCAN+rVV10": -0.55, "rev-vdW-DF2": -0.41, "optB88-vdW": -0.62, "HSE06-D3(BJ)": -0.67, "ωB97M-V": -0.6, "spread": "0.26 eV (47%)"}, "vibrations": "calculated", "desorption": {"log10_prefactor_per_second_at_250_C": 16.8, "log10_rate_constant_per_second": {"r²SCAN+rVV10": [11.6, 12.6, "at once"], "rev-vdW-DF2": ["at once", "at once", "at once"], "optB88-vdW": [10.7, 11.9, 12.7], "HSE06-D3(BJ)": [10.1, 11.4, 12.3], "ωB97M-V": [10.9, 12.1, 12.8]}}}, "fastest_reaction_by_r²SCAN+rVV10_at_250_C": {"equation": "Mo(CO)₆ → Mo(CO)₅* + CO", "sort": "loss of its CO to the gas", "lengths_at_its_top_Å": {"Mo–C, parting": 2.66, "Mo–N, forming": 2.89}, "reaction_energy_with_the_by_product_in_the_gas_eV": {"r²SCAN+rVV10": -0.04, "rev-vdW-DF2": 0.04, "optB88-vdW": -0.15, "HSE06-D3(BJ)": -0.2, "ωB97M-V": -0.19, "spread": "0.24 eV"}, "desorption_barrier_of_the_by_product_eV": {"r²SCAN+rVV10": 0.32, "rev-vdW-DF2": 0.29, "optB88-vdW": 0.37, "HSE06-D3(BJ)": 0.35, "ωB97M-V": 0.32, "spread": "0.08 eV (25%)"}, "vibrations": "calculated", "log10_prefactor_per_second_at_250_C": 12.6}, "other_reactions": [{"equation": "Mo(CO)₆ → MoC₆O₆(NH₂)*, with what it took from the face in brackets", "doubts": ["Some of these results are doubtful; see the notes after them."], "r²SCAN+rVV10": {"reaction_energy_eV": -0.6}, "notes_on_the_results": {"doubts": ["Its reaction energy is that of a lower form of the product, to which no way was calculated."]}}]}}, "inhibitor_on_the_clean_surfaces": {"Mo(110)": {"cell": "1.12 nm², 64 atoms before the gas, 3×3 k-points and 510 eV", "whole_molecule": {"held_by": "7 bonds between its C and the face's Mo and 2 bonds between its N and the face's Mo", "shortest_distances_Å": {"its C to the face's Mo": 2.12, "its N to the face's Mo": 2.11}, "its_most_stretched_bond": "C–C, by 8%", "bader_charge_of_the_bound_molecule_e": -1.12, "binding_energy_eV": {"r²SCAN+rVV10": -3.68, "rev-vdW-DF2": -3.39, "optB88-vdW": -3.26, "spread": "0.42 eV (11%)"}, "vibrations": "calculated", "desorption": {"log10_prefactor_per_second_at_250_C": 19.2, "log10_rate_constant_per_second": {"r²SCAN+rVV10": [-24.4, -16.1, -10.4], "rev-vdW-DF2": [-21.0, -13.3, -8.1], "optB88-vdW": [-19.4, -12.0, -7.0], "spread": [5.0, 4.1, 3.4]}}}, "fastest_reaction_by_r²SCAN+rVV10_at_250_C": {"equation": "IMe → C₅H₇N₂* + H*, by C–H scission", "doubts": ["Some of these results are doubtful; see the notes after them."], "sort": "scission of one of its C–H bonds", "lengths_at_its_top_Å": {"C–H, parting": 1.51}, "bader_charge_of_the_gas's_atoms_at_its_end_e": -1.9, "reaction_energy_eV": {"r²SCAN+rVV10": -4.09, "rev-vdW-DF2": -3.69, "optB88-vdW": -3.46, "spread": "0.63 eV (15%)"}, "vibrations": "calculated", "log10_prefactor_per_second_at_250_C": 12.8, "notes_on_the_results": {"doubts": ["Its reaction energy is that of a lower form of the product, to which no way was calculated."]}}}, "Si₃N₄": {"whole_molecule": {"held_by": "2 hydrogen bonds between its C and the face's H", "shortest_distances_Å": {"its C to the face's H": 2.24}, "bader_charge_of_the_bound_molecule_e": 0.03, "binding_energy_eV": {"r²SCAN+rVV10": -0.96, "rev-vdW-DF2": -0.89, "optB88-vdW": -1.07, "HSE06-D3(BJ)": -1.02, "ωB97M-V": -1.01, "spread": "0.18 eV (19%)"}, "vibrations": "calculated", "desorption": {"log10_prefactor_per_second_at_250_C": 16.3, "log10_rate_constant_per_second": {"r²SCAN+rVV10": [6.3, 8.3, 9.5], "rev-vdW-DF2": [7.1, 8.9, 10.1], "optB88-vdW": [4.9, 7.1, 8.6], "HSE06-D3(BJ)": [5.6, 7.7, 9.0], "ωB97M-V": [5.6, 7.7, 9.1], "spread": [2.2, 1.8, 1.5]}}}, "fastest_reaction_by_r²SCAN+rVV10_at_250_C": {"equation": "N–H* + IMe → N* and (IMe·H)*", "doubts": ["Some of these results are doubtful; see the notes after them."], "sort": "protonation of its carbene by the face's N–H", "lengths_at_its_top_Å": {"N–H, parting": 1.42, "H–C, forming": 1.3}, "bader_charge_of_the_gas's_atoms_at_its_end_e": 0.49, "reaction_energy_eV": {"r²SCAN+rVV10": -0.59, "rev-vdW-DF2": -0.55, "optB88-vdW": -0.71, "HSE06-D3(BJ)": -0.63, "ωB97M-V": -0.56, "spread": "0.16 eV (27%)"}, "vibrations": "calculated", "log10_prefactor_per_second_at_250_C": 11.3, "notes_on_the_results": {"doubts": ["By r²SCAN+rVV10 at 250 °C its product mostly falls back, so its rate rests on the assumed further step, and would be higher if that is quicker."]}}}}, "inhibitor_layers": {"Mo(110)": {"form": "a layer of C₅H₇N₂ from IMe, held by C–Mo and N–Mo bonds (IMe → C₅H₇N₂* + ½ H₂)", "molecules_in_the_cell": 4, "molecules_per_nm2": 2.6, "height_Å": 4.5, "bonds_to_the_face": {"C–Mo": {"for_each_molecule": 7.5, "mean_Å": 2.4}, "N–Mo": {"for_each_molecule": 1.5, "mean_Å": 2.15}}, "share_of_the_face_hidden_from_above": 0.88, "widest_opening_from_above_Å": 1.5, "widest_opening_with_one_missing_Å": 3.8, "energy_of_adding_the_first_eV": {"r²SCAN+rVV10": -3.37, "rev-vdW-DF2": -3.12, "optB88-vdW": -2.92, "spread": "0.45 eV (13%)"}, "loss_by_H₂": {"equation": "C₅H₇N₂* + H₂ → IMe + H*", "doubts": ["Some of these results are doubtful; see the notes after them."], "note": "In r²SCAN+rVV10 its top is crossed far faster than this, and the rate is set by the escape of what leaves.", "reaction_energy_with_the_by_product_adsorbed_eV": {"r²SCAN+rVV10": -0.88, "rev-vdW-DF2": -0.79, "optB88-vdW": -0.83, "spread": "0.09 eV (10%)"}, "reaction_energy_with_the_by_product_in_the_gas_eV": {"r²SCAN+rVV10": 2.07, "rev-vdW-DF2": 1.91, "optB88-vdW": 1.78, "spread": "0.29 eV (14%)"}, "the_same_with_the_product_settled_to_a_lower_form_which_the_rates_do_not_use_eV": {"r²SCAN+rVV10": 1.84, "rev-vdW-DF2": 1.67, "optB88-vdW": 1.53, "spread": "0.31 eV (17%)"}, "vibrations": "calculated", "notes_on_the_results": {"doubts": ["Its path passes through a minimum at -1.29 eV in r²SCAN+rVV10, and its rate includes the wait there, with another state's vibrations standing in for that minimum's.", "Its saddle is very loose, or another motion's.", "The layer is crowded, in that its weakest molecule gains 1.3 eV less than a lone one in r²SCAN+rVV10. Any one molecule's loss can relieve that, so a fast loss may only thin the layer."]}}}, "Si₃N₄": {"no_layer": "No layer was built, since by r²SCAN+rVV10 the whole molecule leaves within a second even at 100 °C, and no reaction that was found would leave a lasting product within an hour at 1 kPa and up to 400 °C."}}, "precursor_on_a_full_layer": {"Mo(110)": {"cell": "1.54 nm², with 144 atoms in the slab and its layer, 2×2 k-points and a cutoff of 540 eV", "not_searched": ["The products of an attack at a lone pair of the inhibitor's N didn't keep their bonds as DFT relaxed them."], "whole_molecule": {"held_by": "no bond or hydrogen bond, going by distances", "shortest_distances_Å": {"its O to an inhibitor's H": 2.51}, "height_of_its_Mo_above_the_undisturbed_layer's_highest_heavy_atom_Å": 2.1, "bader_charge_of_the_bound_molecule_e": -0.19, "binding_energy_eV": {"r²SCAN+rVV10": -0.58, "rev-vdW-DF2": -0.46, "optB88-vdW": -0.68, "spread": "0.22 eV (38%)"}, "vibrations": "estimated", "desorption": {"log10_prefactor_per_second_at_250_C": 16.4, "log10_rate_constant_per_second": {"r²SCAN+rVV10": [10.8, 11.9, 12.6], "rev-vdW-DF2": [12.3, "at once", "at once"], "optB88-vdW": [9.6, 10.9, 11.8], "spread": [2.7, null, null]}}}, "fastest_reaction_by_r²SCAN+rVV10_at_250_C": {"equation": "Mo(CO)₆ → Mo(CO)₅* + CO*", "doubts": ["Some of these results are doubtful; see the notes after them."], "sort": "scission of its Mo–CO bond", "lengths_at_its_top_Å": {"Mo–C, parting": 2.87}, "reaction_energy_eV": {"r²SCAN+rVV10": -1.32, "rev-vdW-DF2": -1.06, "optB88-vdW": -1.28, "spread": "0.26 eV (20%)"}, "vibrations": "estimated", "log10_prefactor_per_second_at_250_C": 10.8, "notes_on_the_results": {"doubts": ["Its saddle wasn't followed down to the reactants and the products.", "The search moved inhibitors by up to 2.2 Å across the face, and the energies include that. No barrier to those moves was calculated, so the layer may block more than this shows."]}}}}, "precursor_on_a_layer_with_one_molecule_missing": {"Mo(110)": {"cell": "1.54 nm², with 130 atoms in the slab and its layer, 2×2 k-points and a cutoff of 540 eV", "not_searched": ["No further reaction was searched, since in the learned potential the precursor reacts freely with the face itself."], "whole_molecule": {"held_by": "bonding of its O to the face's Mo", "shortest_distances_Å": {"its O to the face's Mo": 2.24}, "height_of_its_Mo_above_the_undisturbed_layer's_highest_heavy_atom_Å": 1.9, "bader_charge_of_the_bound_molecule_e": -0.33, "binding_energy_eV": {"r²SCAN+rVV10": -0.62, "rev-vdW-DF2": -0.51, "optB88-vdW": -0.73, "spread": "0.22 eV (35%)"}, "vibrations": "estimated", "desorption": {"log10_prefactor_per_second_at_250_C": 16.7, "log10_rate_constant_per_second": {"r²SCAN+rVV10": [9.6, 11.0, 11.9], "rev-vdW-DF2": [11.0, 12.1, 12.8], "optB88-vdW": [8.3, 10.0, 11.0], "spread": [2.7, 2.1, 1.8]}}}}}, "comparison": {"about": "These are calculated steps on ideal slabs, and no forecast of whether or where a film grows, even where the methods agree. A rule that we built on such steps called 22 of 50 published cases of selective deposition rightly (44%), where always saying “no selectivity” gets 25. What follows comes from the same states as the rates above. The precursor's uptake is how often an empty site gains it for at least a second. Where the bound molecule stays that long, every collision is assumed to count, less any that a calculated saddle before that state turns back. Otherwise it's the collisions times the chance of its likeliest reaction that leaves its central atom there. It has a range where a product can fall back or carry that atom off, or where the whole molecule, if it ignored its neighbours, would fill most sites but leaves within a second, as the further step that uses that state up takes a second or no time. Where r²SCAN+rVV10 has a by-product leave within that second, its calculated exit is the further step, and gives no range. By our own criterion the inhibitor stays where a lone molecule takes the layer's form within 100 s at 100 Pa, and then can't return to the gas within a second. A form that loses an H to a metal, or an acidic one to a bare metallic nitride's N or a metal's adsorbed O (whose hop to the metal is assumed), stays instead unless it's over 0.2 eV uphill in free energy, with that H adsorbed or gone as H₂ at 0.1 Pa, and always where we lack the H's energy. The layer is then taken to be complete, unless heat removes one of its molecules, or takes one over the top of a scission on a metal (other than a β hydrogen's), within a second, which may only thin it, and the precursor then has no rate. Nor has it where a form that wouldn't last crosses such a top, or loses one of two fragments other than H, sooner than it returns to the gas. Otherwise, where no form stays the surface is taken to be clean, though a few molecules may still break there, and where only another form does, whose layer wasn't calculated, the precursor has no rate. A layer is full by our own cut-off on what a further molecule gains, and a missing molecule's site is as it was before the inhibitor came. Further bonds, cross-links and reactions of a molecule's leftover ligands are left out, and only a few sorts of loss were searched. A form that has given off a by-product is assumed not to return, though on a hydroxylated oxide it might, by taking a neighbouring OH's proton.", "the_inhibitor's_fate": {"Mo(110)": {"note": "These leave out its decomposition, which has no calculated rate.", "r²SCAN+rVV10": ["stays unless it decomposes", "stays unless it decomposes", "stays unless it decomposes"], "rev-vdW-DF2": ["stays unless it decomposes", "stays unless it decomposes", "stays unless it decomposes"], "optB88-vdW": ["stays unless it decomposes", "stays unless it decomposes", "stays unless it decomposes"]}, "Si₃N₄": {"r²SCAN+rVV10": ["doesn't stay", "doesn't stay", "doesn't stay"], "rev-vdW-DF2": ["doesn't stay", "doesn't stay", "doesn't stay"], "optB88-vdW": ["doesn't stay", "doesn't stay", "doesn't stay"], "HSE06-D3(BJ)": ["doesn't stay", "doesn't stay", "doesn't stay"], "ωB97M-V": ["doesn't stay", "doesn't stay", "doesn't stay"]}}, "log10_of_the_precursor's_uptake_on_Mo(110)_over_that_on_Si₃N₄": {"without the inhibitor": {"r²SCAN+rVV10": [11.8, 10.3, 9.3], "rev-vdW-DF2": [13.2, 11.5, 10.3], "optB88-vdW": [10.4, 9.2, 8.4], "spread": [2.8, 2.3, 1.9]}}, "at_250_C": {"the inhibitor": "By r²SCAN+rVV10, on Mo(110) the inhibitor stays unless it decomposes, and on Si₃N₄ it doesn't stay. On Mo(110) no rate is given for the layer's loss by heat. The film's own surface is like Mo(110), so in this model further doses of the inhibitor would fare on the film as they do there.", "without the inhibitor": "By r²SCAN+rVV10, on Mo(110) the precursor binds by 5.4 eV and stays, and is assumed to be taken up at every collision, which is an upper limit, as any barrier on its way in is left out. On Mo(110) its bound state already has a bond far longer than in the gas, and so is partly reacted. On Si₃N₄ the precursor is taken up by reacting (Mo(CO)₆ → Mo(CO)₅* + CO), at about 10^-6 s⁻¹. Its calculated uptake is at least tenfold faster on Mo(110) by all 3 methods."}}, "run_times": {"about": "Measured hours of all the calculations that this pair draws on, most of which other records share. A card is a GPU.", "programs": ["dft", "dft", "PET-MAD-S 1.6.0", "simple-dftd3 1.7"], "r²SCAN+rVV10": {"core_hours": 742.5}, "rev-vdW-DF2": {"core_hours": 136.51}, "optB88-vdW": {"core_hours": 111.29}, "HSE06-D3(BJ)": {"core_hours": 0.14, "card_hours": 0.06}, "ωB97M-V": {"core_hours": 0.33, "card_hours": 0.11}, "searches, and other runs": {"core_hours": 273.89, "card_hours": 0.14}}}